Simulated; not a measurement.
{"conductor": "NiAl (CsCl type)", "space_group": "Pm-3m (221)", "shape": "a free-standing (110) film", "atoms_in_the_bare_cut's_repeat": "Al6Ni6", "nominal_thickness_nm_at_r²SCAN's_lattice": 1.21, "series": ["The (110) films of NiAl (CsCl type)", "Conductors' bare films of about 1.15 nm in thickness"], "about": "The ballistic conductance counts the channels that are open along the current, with the atoms at rest. It's the most that this perfect periodic structure could pass, with ideal contacts, and isn't a resistivity: a real line conducts far less once it's longer than a mean free path, and roughness can scatter its surface's states most.", "method": "Plane-wave PAW DFT in VASP, in r²SCAN, PBEsol and RPBE, at 450 eV, with the datasets Al and Ni, about 15 Å of vacuum and no dipole correction. The structure is r²SCAN's, and in PBEsol and RPBE it's scaled evenly to that method's own bulk volume, without being relaxed again. The self-consistent run, which gives the work function, has a Gaussian smearing of 0.06 eV, and k-points that span 60 Å or more. In its fixed potential we took the bands and their slopes at 1584 k-points in r²SCAN, on a mesh that is 3 times as fine near the Fermi level. Our own script then continued each level linearly across its cell of that mesh, found the chemical potential at 300 K, and averaged the number of open channels over the electrons' energies. The bulk's values are calculated likewise, along the same direction. The nominal thickness is that of a layer that holds the conductor's atoms at the bulk's mean volume for an atom. The excess energy is at 0 K, over as much of the bulk crystal as its atoms make. 1 fΩ m² is 10⁻¹⁵ Ω m², and one quantum is 77.5 µS.", "structure_found_by": "It's a flat cut through the crystal. It keeps r²SCAN's bulk lattice along its plane, in the shortest repeat. PBEsol relaxed all its atoms, both as cut and from a shaken start with no symmetry. The shaken one ended no lower, to within 5 meV, so r²SCAN then relaxed the other. Longer repeats and other packings weren't searched, so it needn't be the lowest form, and a real film might reconstruct or break up. r²SCAN's relaxation has 0.1 eV of smearing, and k-points that span 40 Å or more. With those it also tried a start with parallel moments and one with mixed signs. No moment of 0.1 μB stayed that lowers the cell by 3 meV, so the final runs start with no spin.", "tests": "Our sums gave free electrons' exact conductance within 1% in one, two and three dimensions, but they can miscount at a node or a small gap, usually upwards, unless the mesh there is very fine. Several metals' bulk conductances are within about 1% of those that a second code, our DFT code, gave by another method, and CoSi's and CuAl2's within 3%. A finer mesh moved most tested bulks' by at most about 1%. In seven films, of Cu, Ru, Mo, NiAl, MoP, CoSi and NbAs, a cutoff of 600 eV, 5 Å more vacuum, denser k-points or a finer mesh for the bands moved r²SCAN's conductance by at most 1.1%, its excess energy by 0.4% and its work function by 0.03 eV (0.7%). ", "lab_check": "The conductance hasn't been checked against measurements. The work functions missed our check, on 24 clean faces of ten elements, in films of 1.5 nm or more, against Derry, Kern and Worth's recommended values (as arXiv:1902.07811 quotes them). On average r²SCAN's were 0.28 eV (5.9%) off, PBEsol's 0.20 eV (4.2%) and RPBE's 0.41 eV (8.7%), mostly too low, where our mark was 5%. Their changes between faces were 38 to 43% off, against a mark of 35%, though about 89% had the right sign.", "results": {"r²SCAN": {"ballistic_conductance_along": {"[001]": {"in_quanta_of_2e2_over_h_per_nm_of_width": 15.9, "per_area_of_the_cross_section_per_fOhm_m2": 1.02, "the_bulk's_per_fOhm_m2": 0.988, "over_the_bulk's": 1.03, "quanta_with_the_chemical_potential_shifted_by_eV": {"-0.2": 15.4, "-0.1": 16.6, "+0.1": 14.7, "+0.2": 14.1}, "conductivity_over_the_bulk's_if_all_states_had_one_lifetime": 0.86}, "[1-10]": {"in_quanta_of_2e2_over_h_per_nm_of_width": 13.8, "per_area_of_the_cross_section_per_fOhm_m2": 0.879, "the_bulk's_per_fOhm_m2": 1.03, "over_the_bulk's": 0.855, "quanta_with_the_chemical_potential_shifted_by_eV": {"-0.2": 15.7, "-0.1": 14.8, "+0.1": 13.8, "+0.2": 13.9}, "conductivity_over_the_bulk's_if_all_states_had_one_lifetime": 0.757}}, "density_of_states_at_the_chemical_potential_per_eV_and_atom_of_the_conductor": 0.429, "the_bulk's_density_of_states": 0.391, "work_function_eV": 4.87, "excess_energy_eV_per_atom": 0.215, "excess_energy_per_nominal_surface_J_m2": 1.78}, "PBEsol": {"lengths_scaled_by": 1.0003, "ballistic_conductance_along": {"[001]": {"in_quanta_of_2e2_over_h_per_nm_of_width": 15.9, "per_area_of_the_cross_section_per_fOhm_m2": 1.01, "the_bulk's_per_fOhm_m2": 0.995, "over_the_bulk's": 1.02, "quanta_with_the_chemical_potential_shifted_by_eV": {"-0.2": 15.6, "-0.1": 16.7, "+0.1": 14.7, "+0.2": 14.2}, "conductivity_over_the_bulk's_if_all_states_had_one_lifetime": 0.851}, "[1-10]": {"in_quanta_of_2e2_over_h_per_nm_of_width": 14.0, "per_area_of_the_cross_section_per_fOhm_m2": 0.892, "the_bulk's_per_fOhm_m2": 1.03, "over_the_bulk's": 0.865, "quanta_with_the_chemical_potential_shifted_by_eV": {"-0.2": 15.9, "-0.1": 14.8, "+0.1": 14.0, "+0.2": 14.5}, "conductivity_over_the_bulk's_if_all_states_had_one_lifetime": 0.769}}, "density_of_states_at_the_chemical_potential_per_eV_and_atom_of_the_conductor": 0.444, "the_bulk's_density_of_states": 0.401, "work_function_eV": 4.85, "excess_energy_eV_per_atom": 0.218, "excess_energy_per_nominal_surface_J_m2": 1.81}, "RPBE": {"lengths_scaled_by": 1.0186, "ballistic_conductance_along": {"[001]": {"in_quanta_of_2e2_over_h_per_nm_of_width": 15.7, "per_area_of_the_cross_section_per_fOhm_m2": 0.981, "the_bulk's_per_fOhm_m2": 0.966, "over_the_bulk's": 1.02, "quanta_with_the_chemical_potential_shifted_by_eV": {"-0.2": 15.3, "-0.1": 16.5, "+0.1": 14.4, "+0.2": 13.9}, "conductivity_over_the_bulk's_if_all_states_had_one_lifetime": 0.846}, "[1-10]": {"in_quanta_of_2e2_over_h_per_nm_of_width": 14.0, "per_area_of_the_cross_section_per_fOhm_m2": 0.875, "the_bulk's_per_fOhm_m2": 0.997, "over_the_bulk's": 0.878, "quanta_with_the_chemical_potential_shifted_by_eV": {"-0.2": 15.6, "-0.1": 14.8, "+0.1": 14.0, "+0.2": 14.7}, "conductivity_over_the_bulk's_if_all_states_had_one_lifetime": 0.784}}, "density_of_states_at_the_chemical_potential_per_eV_and_atom_of_the_conductor": 0.474, "the_bulk's_density_of_states": 0.425, "work_function_eV": 4.64, "excess_energy_eV_per_atom": 0.179, "excess_energy_per_nominal_surface_J_m2": 1.44}}, "agreement_on_the_conductance_per_area": {"[001]": {"range_across_methods_as_percent_of_their_mean": 4, "it_is": "within 3% of the bulk's in at least one method"}, "[1-10]": {"range_across_methods_as_percent_of_their_mean": 2, "it_is": "below the bulk's in every method"}}, "inside_the_film": {"about": "In r²SCAN. The shares of the conductance along [001] weigh each state by its projections on the atoms' spheres, which favour d orbitals.", "layers": 6, "spacings_of_the_top_layers_in_the_bulk_and_here_A": [[2.023, 2.014], [2.023, 2.016], [2.023, 2.032]], "percent_of_the_conductance_by_layer_from_the_top": [["AlNi", 19.0], ["AlNi", 14.6], ["AlNi", 16.4], ["AlNi", 16.4], ["AlNi", 14.6], ["AlNi", 19.0]]}, "structure_in_r²SCAN": {"repeat_A": [[2.8616, 0.0, 0.0], [0.0, 4.0469, 0.0]], "currents'_directions": {"[001]": [1.0, 0.0, 0.0], "[1-10]": [0.0, 1.0, 0.0]}, "atoms_A": [["Al", 1.431, 0.0, 7.415], ["Ni", 0.0, 2.023, 7.593], ["Al", 1.431, 2.023, 9.508], ["Ni", 0.0, 0.0, 9.529], ["Al", 1.431, 0.0, 11.541], ["Ni", 0.0, 2.023, 11.527], ["Al", 1.431, 2.023, 13.559], ["Ni", 0.0, 0.0, 13.573], ["Al", 1.431, 0.0, 15.592], ["Ni", 0.0, 2.023, 15.571], ["Al", 1.431, 2.023, 17.685], ["Ni", 0.0, 0.0, 17.507]]}, "run_times": ["r²SCAN relaxation of a bulk crystal, in VASP, 2 runs (2 atoms): 11 to 27 s each on 16 vCPUs (AMD EPYC).", "r²SCAN bands of a bulk crystal, in VASP (2 atoms): 209 s on 16 vCPUs (AMD EPYC).", "PBEsol relaxation of a bulk crystal, in VASP, 2 runs (2 atoms): 7 to 8 s each on 16 vCPUs (AMD EPYC).", "PBEsol bands of a bulk crystal, in VASP (2 atoms): 84 s on 16 vCPUs (AMD EPYC).", "RPBE relaxation of a bulk crystal, in VASP, 2 runs (2 atoms): 8 to 10 s each on 16 vCPUs (AMD EPYC).", "RPBE bands of a bulk crystal, in VASP (2 atoms): 85 s on 16 vCPUs (AMD EPYC).", "PBEsol relaxation of a film, in VASP, 2 runs (12 atoms): 152 to 274 s each on 16 vCPUs (AMD EPYC).", "r²SCAN relaxation of a film, in VASP (12 atoms): 312 s on 16 vCPUs (AMD EPYC).", "r²SCAN single point of a film, in VASP, 2 runs (12 atoms): 434 to 635 s each on 16 vCPUs (Intel Xeon).", "r²SCAN bands of a film, in VASP (12 atoms): 5,551 s on 16 vCPUs (AMD EPYC).", "r²SCAN single point of a bulk crystal, in VASP (2 atoms): 75 s on 16 vCPUs (AMD EPYC).", "PBEsol bands of a film, in VASP (12 atoms): 2,808 s on 16 vCPUs (AMD EPYC).", "PBEsol single point of a bulk crystal, in VASP (2 atoms): 38 s on 16 vCPUs (AMD EPYC).", "RPBE bands of a film, in VASP (12 atoms): 2,500 s on 16 vCPUs (AMD EPYC).", "RPBE single point of a bulk crystal, in VASP (2 atoms): 42 s on 16 vCPUs (AMD EPYC)."]}